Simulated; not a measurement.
{"formula": "MgPt3(SO4)6", "space_group": "R3", "property": "infrared spectrum", "method": {"name": "r²SCAN, from the harmonic vibrations at Γ and the Born charges, with those charges from Berry phases, and with the electronic permittivity in HSE06", "program": "dft", "known_error": "In our tests of r²SCAN on 200 measured infrared and Raman lines of 41 crystals, half of the frequencies were within 1.6% and nine in ten within 7%, soft ones worst, but no intensity was compared with a measurement; none of those tests was on a magnet."}, "notes": ["In our tests HSE06's electronic permittivity was 5% below the measured one in MnO, and 7 to 25% below PBEsol+U's in four oxides.", "By symmetry, the optical modes are 33A + 33E, seen in both Raman and infrared spectra.", "Only a few kinds of bond are examined in naming a mode's motion, so it may also stretch others.", "The lines are at their harmonic, transverse frequencies. Stability away from Γ wasn't calculated. Intensities are areas, averaged over directions and for a mole of the formula as it's written. A relative one has the largest as 100. Brackets give the direction of the field that is absorbed. Only the main shares of the kinetic energy are given.", "The values leave out spin–orbit coupling.", "The remaining notes are on the crystal's structure and ground state.", "With spin–orbit coupling a gap in r²SCAN is usually too narrow, so it needn't be nearer the real one than the gap without.", "The magnetic orders were compared without spin–orbit coupling, which is strong on Pt, and can change which is lowest.", "r²SCAN can choose the wrong magnetic order, or give one to a crystal that really has none."], "caution": "The crystal's structure or ground state is in some doubt; see the notes after the results.", "structure": {"cell": {"a": 8.155, "c": 22.857}, "sites": [["Mg", "3a", 0, 0, 0.0006], ["Pt", "3a", 0, 0, 0.2002], ["Pt", "3a", 0, 0, 0.5154], ["Pt", "3a", 0, 0, 0.7141], ["S", "9b", 0.0312, 0.3636, 0.2716], ["S", "9b", 0.0318, 0.653, 0.7766], ["O", "9b", 0.0285, 0.8113, 0.056], ["O", "9b", 0.059, 0.2196, 0.9413], ["O", "9b", 0.1006, 0.2416, 0.5611], ["O", "9b", 0.1013, 0.5342, 0.9184], ["O", "9b", 0.1204, 0.433, 0.328], ["O", "9b", 0.1596, 0.7335, 0.4396], ["O", "9b", 0.1837, 0.7585, 0.8229], ["O", "9b", 0.2143, 0.7799, 0.1296]], "relaxed_in": "r²SCAN", "starting_structure": "a guess, made by putting other elements into another crystal's structure, and relaxing or resizing it with learned potentials"}, "values": {"infrared_active_lines": 66, "strongest_line_cm-1": 907, "its_intensity_km_per_mol": 6422, "total_intensity_km_per_mol": 29051, "highest_polar_longitudinal_frequency_cm-1": 1316, "lines": [{"frequency_cm-1": 72, "symmetry": "E (⊥ c)", "relative_intensity": 0, "raman_active": true, "kinetic_energy": "O 54%, Pt 39%"}, {"frequency_cm-1": 74, "symmetry": "A (∥ c)", "relative_intensity": 0, "raman_active": true, "kinetic_energy": "Pt 50%, O 43%"}, {"frequency_cm-1": 87, "symmetry": "A (∥ c)", "relative_intensity": 0, "raman_active": true, "kinetic_energy": "O 51%, Pt 42%"}, {"frequency_cm-1": 88, "symmetry": "E (⊥ c)", "relative_intensity": 0, "raman_active": true, "kinetic_energy": "O 62%, Pt 27%"}, {"frequency_cm-1": 110, "symmetry": "E (⊥ c)", "relative_intensity": 0, "raman_active": true, "kinetic_energy": "O 56%, Pt 29%"}, {"frequency_cm-1": 112, "symmetry": "A (∥ c)", "relative_intensity": 0, "raman_active": true, "kinetic_energy": "O 51%, Pt 28%, S 20%", "motion": "shifts SO₄ groups"}, {"frequency_cm-1": 128, "symmetry": "E (⊥ c)", "relative_intensity": 0, "raman_active": true, "kinetic_energy": "O 70%"}, {"frequency_cm-1": 135, "symmetry": "E (⊥ c)", "relative_intensity": 0, "raman_active": true, "kinetic_energy": "O 61%, Pt 19%, S 16%"}, {"frequency_cm-1": 154, "symmetry": "E (⊥ c)", "relative_intensity": 0, "raman_active": true, "kinetic_energy": "O 71%, Pt 22%"}, {"frequency_cm-1": 156, "symmetry": "A (∥ c)", "relative_intensity": 0, "raman_active": true, "kinetic_energy": "O 59%, Pt 21%, S 18%"}, {"frequency_cm-1": 160, "symmetry": "A (∥ c)", "relative_intensity": 0, "raman_active": true, "kinetic_energy": "O 76%, S 17%"}, {"frequency_cm-1": 171, "symmetry": "E (⊥ c)", "relative_intensity": 0, "raman_active": true, "kinetic_energy": "O 77%, S 19%", "motion": "shifts SO₄ groups"}, {"frequency_cm-1": 172, "symmetry": "A (∥ c)", "relative_intensity": 0, "raman_active": true, "kinetic_energy": "O 80%"}, {"frequency_cm-1": 187, "symmetry": "E (⊥ c)", "relative_intensity": 0, "raman_active": true, "kinetic_energy": "O 72%"}, {"frequency_cm-1": 192, "symmetry": "A (∥ c)", "relative_intensity": 0, "raman_active": true, "kinetic_energy": "O 81%, S 17%", "motion": "shifts SO₄ groups"}, {"frequency_cm-1": 201, "symmetry": "A (∥ c)", "relative_intensity": 0, "raman_active": true, "kinetic_energy": "O 77%", "motion": "turns SO₄ groups"}, {"frequency_cm-1": 206, "symmetry": "E (⊥ c)", "relative_intensity": 2, "raman_active": true, "kinetic_energy": "O 76%"}, {"frequency_cm-1": 233, "symmetry": "E (⊥ c)", "relative_intensity": 2, "raman_active": true, "kinetic_energy": "O 66%, Pt 17%"}, {"frequency_cm-1": 235, "symmetry": "A (∥ c)", "relative_intensity": 0, "raman_active": true, "kinetic_energy": "O 65%, Pt 25%"}, {"frequency_cm-1": 252, "symmetry": "A (∥ c)", "relative_intensity": 0, "raman_active": true, "kinetic_energy": "O 77%", "motion": "turns SO₄ groups"}, {"frequency_cm-1": 267, "symmetry": "E (⊥ c)", "relative_intensity": 3, "raman_active": true, "kinetic_energy": "O 59%, Mg 18%, S 16%"}, {"frequency_cm-1": 272, "symmetry": "A (∥ c)", "relative_intensity": 0, "raman_active": true, "kinetic_energy": "O 55%, Mg 23%"}, {"frequency_cm-1": 275, "symmetry": "E (⊥ c)", "relative_intensity": 0, "raman_active": true, "kinetic_energy": "O 79%"}, {"frequency_cm-1": 286, "symmetry": "A (∥ c)", "relative_intensity": 5, "raman_active": true, "kinetic_energy": "O 71%, S 15%"}, {"frequency_cm-1": 292, "symmetry": "A (∥ c)", "relative_intensity": 4, "raman_active": true, "kinetic_energy": "O 76%"}, {"frequency_cm-1": 296, "symmetry": "E (⊥ c)", "relative_intensity": 2, "raman_active": true, "kinetic_energy": "O 63%, Mg 20%"}, {"frequency_cm-1": 307, "symmetry": "A (∥ c)", "relative_intensity": 5, "raman_active": true, "kinetic_energy": "O 73%"}, {"frequency_cm-1": 309, "symmetry": "E (⊥ c)", "relative_intensity": 0, "raman_active": true, "kinetic_energy": "O 69%"}, {"frequency_cm-1": 330, "symmetry": "E (⊥ c)", "relative_intensity": 21, "raman_active": true, "kinetic_energy": "O 57%, Pt 18%"}, {"frequency_cm-1": 331, "symmetry": "A (∥ c)", "relative_intensity": 2, "raman_active": true, "kinetic_energy": "O 52%, Mg 25%"}, {"frequency_cm-1": 409, "symmetry": "E (⊥ c)", "relative_intensity": 0, "raman_active": true, "kinetic_energy": "O 95%", "motion": "bends SO₄ groups"}, {"frequency_cm-1": 420, "symmetry": "A (∥ c)", "relative_intensity": 0, "raman_active": true, "kinetic_energy": "O 96%", "motion": "bends SO₄ groups"}, {"frequency_cm-1": 429, "symmetry": "E (⊥ c)", "relative_intensity": 0, "raman_active": true, "kinetic_energy": "O 97%", "motion": "bends SO₄ groups"}, {"frequency_cm-1": 431, "symmetry": "A (∥ c)", "relative_intensity": 0, "raman_active": true, "kinetic_energy": "O 97%", "motion": "bends SO₄ groups"}, {"frequency_cm-1": 499, "symmetry": "A (∥ c)", "relative_intensity": 0, "raman_active": true, "kinetic_energy": "O 96%", "motion": "bends SO₄ groups"}, {"frequency_cm-1": 503, "symmetry": "E (⊥ c)", "relative_intensity": 1, "raman_active": true, "kinetic_energy": "O 91%", "motion": "bends SO₄ groups"}, {"frequency_cm-1": 527, "symmetry": "E (⊥ c)", "relative_intensity": 0, "raman_active": true, "kinetic_energy": "O 89%", "motion": "bends SO₄ groups"}, {"frequency_cm-1": 531, "symmetry": "A (∥ c)", "relative_intensity": 0, "raman_active": true, "kinetic_energy": "O 91%", "motion": "bends SO₄ groups"}, {"frequency_cm-1": 567, "symmetry": "E (⊥ c)", "relative_intensity": 3, "raman_active": true, "kinetic_energy": "O 68%, S 31%", "motion": "bends SO₄ groups"}, {"frequency_cm-1": 576, "symmetry": "A (∥ c)", "relative_intensity": 4, "raman_active": true, "kinetic_energy": "O 68%, S 31%", "motion": "bends SO₄ groups"}, {"frequency_cm-1": 577, "symmetry": "E (⊥ c)", "relative_intensity": 0, "raman_active": true, "kinetic_energy": "O 69%, S 30%", "motion": "bends SO₄ groups"}, {"frequency_cm-1": 588, "symmetry": "A (∥ c)", "relative_intensity": 2, "raman_active": true, "kinetic_energy": "O 71%, S 28%", "motion": "bends SO₄ groups"}, {"frequency_cm-1": 591, "symmetry": "E (⊥ c)", "relative_intensity": 5, "raman_active": true, "kinetic_energy": "O 77%, S 22%", "motion": "bends SO₄ groups"}, {"frequency_cm-1": 596, "symmetry": "A (∥ c)", "relative_intensity": 0, "raman_active": true, "kinetic_energy": "O 76%, S 22%", "motion": "bends SO₄ groups"}, {"frequency_cm-1": 600, "symmetry": "E (⊥ c)", "relative_intensity": 1, "raman_active": true, "kinetic_energy": "O 77%, S 21%", "motion": "bends SO₄ groups"}, {"frequency_cm-1": 605, "symmetry": "A (∥ c)", "relative_intensity": 0, "raman_active": true, "kinetic_energy": "O 79%, S 20%", "motion": "bends SO₄ groups"}, {"frequency_cm-1": 655, "symmetry": "E (⊥ c)", "relative_intensity": 1, "raman_active": true, "kinetic_energy": "O 72%, S 25%", "motion": "bends SO₄ groups"}, {"frequency_cm-1": 658, "symmetry": "A (∥ c)", "relative_intensity": 1, "raman_active": true, "kinetic_energy": "O 74%, S 26%", "motion": "bends SO₄ groups"}, {"frequency_cm-1": 676, "symmetry": "A (∥ c)", "relative_intensity": 0, "raman_active": true, "kinetic_energy": "O 71%, S 26%", "motion": "bends SO₄ groups"}, {"frequency_cm-1": 676, "symmetry": "E (⊥ c)", "relative_intensity": 16, "raman_active": true, "kinetic_energy": "O 72%, S 24%", "motion": "bends SO₄ groups"}, {"frequency_cm-1": 899, "symmetry": "A (∥ c)", "relative_intensity": 3, "raman_active": true, "kinetic_energy": "O 71%, S 29%", "motion": "stretches S–O antisymmetrically"}, {"frequency_cm-1": 907, "symmetry": "E (⊥ c)", "relative_intensity": 100, "raman_active": true, "kinetic_energy": "O 76%, S 24%", "motion": "stretches S–O antisymmetrically"}, {"frequency_cm-1": 931, "symmetry": "E (⊥ c)", "relative_intensity": 42, "raman_active": true, "kinetic_energy": "O 79%, S 20%", "motion": "stretches S–O"}, {"frequency_cm-1": 934, "symmetry": "A (∥ c)", "relative_intensity": 41, "raman_active": true, "kinetic_energy": "O 83%, S 17%", "motion": "stretches S–O"}, {"frequency_cm-1": 978, "symmetry": "E (⊥ c)", "relative_intensity": 41, "raman_active": true, "kinetic_energy": "O 82%, S 18%", "motion": "stretches S–O"}, {"frequency_cm-1": 979, "symmetry": "A (∥ c)", "relative_intensity": 0, "raman_active": true, "kinetic_energy": "O 90%", "motion": "stretches S–O"}, {"frequency_cm-1": 1005, "symmetry": "E (⊥ c)", "relative_intensity": 5, "raman_active": true, "kinetic_energy": "O 76%, S 24%", "motion": "stretches S–O antisymmetrically"}, {"frequency_cm-1": 1061, "symmetry": "A (∥ c)", "relative_intensity": 2, "raman_active": true, "kinetic_energy": "O 65%, S 35%", "motion": "stretches S–O antisymmetrically"}, {"frequency_cm-1": 1122, "symmetry": "E (⊥ c)", "relative_intensity": 9, "raman_active": true, "kinetic_energy": "O 69%, S 31%", "motion": "stretches S–O antisymmetrically"}, {"frequency_cm-1": 1123, "symmetry": "A (∥ c)", "relative_intensity": 62, "raman_active": true, "kinetic_energy": "O 71%, S 29%", "motion": "stretches S–O"}, {"frequency_cm-1": 1135, "symmetry": "E (⊥ c)", "relative_intensity": 6, "raman_active": true, "kinetic_energy": "O 70%, S 30%", "motion": "stretches S–O antisymmetrically"}, {"frequency_cm-1": 1186, "symmetry": "A (∥ c)", "relative_intensity": 0, "raman_active": true, "kinetic_energy": "O 65%, S 35%", "motion": "stretches S–O antisymmetrically"}, {"frequency_cm-1": 1235, "symmetry": "E (⊥ c)", "relative_intensity": 30, "raman_active": true, "kinetic_energy": "O 57%, S 43%", "motion": "stretches S–O antisymmetrically"}, {"frequency_cm-1": 1251, "symmetry": "E (⊥ c)", "relative_intensity": 14, "raman_active": true, "kinetic_energy": "O 57%, S 43%", "motion": "stretches S–O antisymmetrically"}, {"frequency_cm-1": 1265, "symmetry": "A (∥ c)", "relative_intensity": 0, "raman_active": true, "kinetic_energy": "O 57%, S 43%", "motion": "stretches S–O antisymmetrically"}, {"frequency_cm-1": 1307, "symmetry": "A (∥ c)", "relative_intensity": 6, "raman_active": true, "kinetic_energy": "O 58%, S 42%", "motion": "stretches S–O antisymmetrically"}]}, "ground_state": {"method": "r²SCAN", "program": "dft", "energy_above_hull_meV_per_atom": 16, "magnetic_order": "ferromagnetic", "kind_of_order_is_decided_in_this_method": false}, "notes_on_the_results": {"notes": ["The Born charges, as means over directions and each element's atoms, are 2.84 for Mg, 3.16 for Pt, 4.12 for S and −1.54 for O. A line's dipole needn't follow from the mean Born charges, since their principal values run from 2.39 to 3.91 for Pt, from 2.46 to 5.40 for S and from −3.65 to −0.40 for O.", "The remaining notes are on the crystal's structure and ground state.", "The magnetic order is undecided, since the lowest states are too close to rank with confidence. The spins lie 8.2 Å or more apart and hardly couple, so they would be paramagnetic at all but the lowest temperatures.", "Without a U, the gap in r²SCAN of a compound with moments on an open d shell can be several times too narrow."]}, "run_times": {"this_property": ["r²SCAN finite-difference Γ-point phonons with their ground state (34 atoms, 4×4×4 k-mesh, spin-polarised): 52 min on 16 vCPUs (Intel Xeon).", "r²SCAN single point with Berry-phase polarisation, 69 runs (34 atoms, 5×5×5 k-mesh, spin-polarised): 42 s to 3.7 min each on 16 vCPUs, summing to 2.5 h.", "HSE06 single point (34 atoms, 25 k-points, spin-polarised): 1.9 min on 16 vCPUs (Intel Xeon).", "HSE06 DFPT permittivity and Born charges with their ground state (34 atoms, 25 k-points, further k-points of its own for the field's response, spin-polarised): 12 min on 32 vCPUs (Intel Xeon).", "Together these used 61 vCPU-hours."]}}